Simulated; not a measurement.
{"formula": "CaZnPb", "space_group": "P6_3mc", "property": "orbital make-up of the electronic states", "method": {"name": "r²SCAN, with Löwdin's projections of the states", "program": "our DFT code", "known_error": "In our tests on 61 crystals, our DFT code and VASP agreed within 0.05 eV on a centre and 1 point on a share nine times in ten, but another choice of orbitals often changes a share by 10 to 60% of itself, and typically moves a centre by 0.1 eV, or by 0.3 for an early metal's d and 0.7 for a metal's p."}, "notes": ["Our DFT code projects the states on free atoms' orbitals, made orthogonal by Löwdin's method, and our own script averages over energy, so counts and shares are approximate.", "A shell's centre is the mean energy of the middle 80% of its filled states, over all its element's atoms, and its marks are the means around their 10% and 90% points. Its count includes its share of the bonds, so a formally empty shell has one too.", "In our tests against measurement (in arXiv:1505.05245 and arXiv:2007.11150), r²SCAN put the d states of Zn and Cd 1.6 to 3.2 eV too high.", "Energies are from the Fermi level, and states are counted down to −17 eV. A shell may have gaps between its marks, so its centre is a mean and needn't be a level. Weight in a distant band can pull a mark far out, and the centre too.", "Densities of states are of both spins, and are converged to about 5%, except beside narrow peaks and in dips. Those at the Fermi level are averaged over about 0.1 eV, so beside a steep edge they take in its tail.", "The rest of the states lies in shells that aren't named, such as most elements' outer s, or in no orbital, as between the atoms. Most metals' empty p shells aren't projected on, so their neighbours' counts and shares take in part of that weight.", "The empty d shell of Ca is projected on for the shares, and not for the counts.", "The d shell of Ca is wide enough to take in part of the neighbours' states, so its weight at the Fermi level can be too high.", "These states are calculated without spin–orbit coupling, which would split Pb 6p."], "caution": "The crystal's structure or ground state is in some doubt; see the notes after the results.", "structure": {"cell": {"a": 4.726, "c": 7.691}, "sites": [["Ca", "2a", 0, 0, 0], ["Zn", "2b", "1/3", "2/3", 0.1861], ["Pb", "2b", "1/3", "2/3", 0.7822]], "relaxed_in": "r²SCAN", "starting_structure": "a calculated one from the Materials Cloud three-dimensional crystals database, as copied in the data set Massive Atomic Diversity"}, "values": {"filled_shells": {"Zn 3d": {"electrons_per_atom": 10.0, "centre_eV": -8.0, "lower_mark_eV": -8.1, "upper_mark_eV": -7.8}, "Pb 6s": {"electrons_per_atom": 1.8, "centre_eV": -9.42, "lower_mark_eV": -10.3, "upper_mark_eV": -5.4}, "Pb 6p": {"electrons_per_atom": 4.1, "centre_eV": -2.64, "lower_mark_eV": -5.3, "upper_mark_eV": -1.2}}, "states_at_the_fermi_level_per_eV_per_atom": 0.1, "mean_states_per_eV_per_atom_in_ranges_from_the_fermi_level": {"−1.5 to 0 eV": 0.23, "−0.3 to 0 eV": 0.056, "0 to 0.3 eV": 0.16, "0 to 1.5 eV": 0.49}, "shares_at_the_fermi_level_percent": {"Ca 3d": 37, "Pb 6p": 30, "Pb 6s": 2, "Zn 3d": 1, "the rest": 29}, "states_at_the_fermi_level_per_eV_per_atom_of_its_element": {"Ca 3d": 0.11, "Zn 3d": 0.003, "Pb 6s": 0.007, "Pb 6p": 0.092}}, "ground_state": {"method": "r²SCAN", "program": "our DFT code", "energy_above_hull_meV_per_atom": 0, "magnetic_order": "none"}, "notes_on_the_results": {"notes": ["Within 1.5 eV of the Fermi level the density of states, per eV and atom and averaged over about 0.1 eV, is highest (0.89) at +0.80 eV. Within 1.5 eV of the Fermi level it is lowest (0.052) at −0.20 eV.", "The remaining notes are on the crystal's structure and ground state.", "Learned potentials relaxed some other structures of this formula and put them higher, and DFT didn't calculate them, so one may still be lower.", "Spin–orbit coupling takes the ground state's density of states at the Fermi level from 0.10 to 0.13 per eV per atom."]}, "run_times": {"this_property": ["Our DFT code, r²SCAN single point with density of states, 2 runs (6 atoms, 405 k-points, 2,304-point k-mesh for the density of states): 34 to 49 s each on 4 vCPUs (AMD EPYC).", "Of these, the runs added for the analysis of the shells (methods run: r²SCAN) used 3.3 vCPU-minutes.", "Of these, the runs added for the analysis of the Fermi level (methods run: r²SCAN) used 2.3 vCPU-minutes.", "A calculation may also rest on runs that weren't added for it."]}}